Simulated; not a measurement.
{"formula": "LiCu2BP2O8(OH)2", "space_group": "C2/c", "property": "lattice thermal conductivity", "of": {"temperature_K": 300}, "method": {"name": "the phonons' Boltzmann equation with three-phonon, four-phonon and isotope scattering but none by spins, and wave-like tunnelling between branches, on forces from r²SCAN", "program": "The DFT code, phono3py 4.13 and FourPhonon 1.3, with our own scripts for the force constants", "known_error": "In our tests near 300 K, some in PBEsol, crystals that were too anharmonic for this method or had imaginary modes came out at 0.3 to 4 times the measured value."}, "notes": ["The forces are those of the ferromagnetic state that was calculated, at 0 K. Heat that the spins carry is left out, and so is their scattering of phonons. That scattering would lower the lattice's part, above all where the spins are disordered. In our test at 300 K, MnF₂, MnO and MnTe, and NiO and Fe₂O₃ with a U, came out at 0.7 to 1.4 times their measured conductivities, but Cr₂O₃ at 3.4 times.", "An element's sites are numbered in the order in which the structure lists them.", "Wavevectors q are in the reciprocal axes of the conventional cell.", "The remaining notes are on the crystal's structure and ground state.", "A real form can lie above another if it is made at high pressure or temperature. DFT can also misrank two forms, as r²SCAN puts rutile above anatase, and hcp Co above bcc.", "r²SCAN can choose the wrong magnetic order, or give one to a crystal that really has none."], "caution": "Some of these results are doubtful; see the notes after them.", "structure": {"cell": {"a": 15.19, "b": 4.764, "c": 9.623, "beta": 91.19}, "sites": [["Li", "4c", 0.25, 0.25, 0], ["Cu", "8f", 0.149, 0.2069, 0.7303], ["H", "8f", 0.0719, 0.1419, 0.0798], ["B", "4e", 0, 0.2217, 0.25], ["P", "8f", 0.1433, 0.3212, 0.4127], ["O", "8f", 0.0527, 0.4027, 0.3426], ["O", "8f", 0.0543, 0.0404, 0.1621], ["O", "8f", 0.1464, 0.4303, 0.5618], ["O", "8f", 0.156, 0.0021, 0.4066], ["O", "8f", 0.2136, 0.4866, 0.3321]], "relaxed_in": "r²SCAN", "starting_structure": "a measured one from the Crystallography Open Database"}, "values": {"conductivity_W_per_m_K": null}, "ground_state": {"method": "r²SCAN", "program": "dft", "energy_above_hull_meV_per_atom": 8, "magnetic_order": "ferromagnetic"}, "notes_on_the_results": {"notes": ["The conductivity isn't settled, since the calculation gives its phonons a mean width of 29.5% of their frequencies, counting none as over 100%, which is too wide for the method, whose limit is 8%. That width may be the method's error, since the crystal has stiff bonds, with phonons up to 3683 cm⁻¹, and where such bonds swing, as in a molecular ion, this method can overstate four-phonon scattering. Without four-phonon scattering, whose calculated rates are unsure once they are so high, the mean width would be 2.9%. The fitted force constants give no imaginary phonon.", "The solution itself came to 1.55 W/(m K), as a mean over directions. That and the figures below may be far off, and count as no values. In our tests, crystals that were too anharmonic mostly came out at 0.4 to 0.9 times their measured conductivities, but CuI at 4 times. The force constants were fitted to the forces in 70 randomly displaced supercells, with Born charges found by perturbation theory with PBEsol+U, on the crystal as relaxed in that, with a U of 7 eV on Cu.", "By direction, the solution came to 1.47 W/(m K) along a, 1.33 along b and 1.83 along c, and its principal values are 1.33, 1.38 and 1.92. The lowest lies along b. These values by direction aren't settled, since the mesh of phonons is too coarse for them.", "The heat capacity is 2.58 MJ/(m³ K). In displacements as large as classical thermal motion's, the cubic forces are 14% of the harmonic ones. The strongest bonds set that figure, which says little of a loosely held atom. Over all the modes, most of which carry little heat, the phonons' widths are on average 29.5% of their frequencies, and would be 2.9% without four-phonon scattering. Four-phonon collisions make 55% of the scattering of those that carry the heat.", "Half of the heat is carried by phonons below 49 cm⁻¹, and nine tenths below 195, in a spectrum that reaches 3683 and whose widest gap runs from 1222 to 3670. Half is carried by free paths of over 11 nm, in modes that hold 0.27% of the heat capacity. Half is carried by phonons that are faster than 3.4 km/s, and half by those that live longer than 2.8 ps. These medians follow whichever modes still carry the heat, so more scattering can raise them.", "By frequency, in steps of 50 cm⁻¹ from zero, the shares of the heat are 53, 30, 4, 3, 3 and 3%, with 4% above 300. By branch, counted from the lowest at each wavevector, the first 6 carry 20, 41, 20, 1, 1 and 0%, and the other 102 together 17%.", "These are the 8 modes with the largest shares of the heat on this mesh of 126 wavevectors, each with its number of equivalent wavevectors, its frequency, speed and lifetime, and their joint share: branch 3 at q = (1/3, 0, 0), ×2, 45 cm⁻¹, 6.3 km/s, 9.4 ps, 13.3%; branch 2 at q = (0, 1/7, 0), ×2, 38 cm⁻¹, 3.7 km/s, 13 ps, 9.6%; branch 2 at q = (1/3, 1/7, 0), ×4, 50 cm⁻¹, 4.0 km/s, 4.6 ps, 6.5%; branch 2 at q = (1/3, 0, 0), ×2, 25 cm⁻¹, 3.4 km/s, 14 ps, 6.0%; branch 2 at q = (0, 0, 1/3), ×2, 44 cm⁻¹, 3.6 km/s, 4.0 ps, 3.6%; branch 3 at q = (1/3, 0, −1/3), ×2, 77 cm⁻¹, 4.9 km/s, 2.4 ps, 3.1%; branch 1 at q = (1/3, 0, 1/3), ×2, 52 cm⁻¹, 3.6 km/s, 4.4 ps, 2.9%; branch 2 at q = (0, 1/7, 1/3), ×4, 61 cm⁻¹, 3.8 km/s, 1.9 ps, 2.8%. The modes nearest Γ also stand for the longer waves that the mesh misses, so their shares, and those of the lowest frequencies, depend on the mesh. The four-phonon rates are sampled at random, so the lifetime and share of a mode that is scattered mostly that way can be far off.", "It would be 99% higher without four-phonon scattering, the same with one isotope of each element, and the same by relaxation times. Tunnelling between modes gives 58% of it, or 0.90 W/(m K), which is left out of the shares of the heat above. Our own correction for the longest sound waves, which phono3py's mesh samples poorly, gives 9% of the conductivity. In grains of 100 nm, whose walls scatter every phonon, it is 1.43 W/(m K), or 92% as much. That includes 0.90 W/(m K) of tunnelling, which was calculated again with the walls' scattering added to the modes' widths. Of the heat in those grains, tunnelling aside, half is carried below 52 cm⁻¹ and nine tenths below 215, and the lowest three branches carry 77%. Tunnelling isn't calculated again for the mean values without four-phonon scattering and with one isotope of each element, but is held at 0.90 W/(m K).", "By the fitted force constants, the lowest optical mode at Γ is 75 cm⁻¹, with 49% of its kinetic energy on O (19% on O1 and 14% on O3) and 44% on Cu; and the lowest mode of the waves that double the cell, at q = (0, 0, 1/2), is 62 cm⁻¹, with 41% of its kinetic energy on O, 38% on Cu and 15% on P. A mode can be low because its atoms are heavy, so these shares needn't show which atom is held most loosely.", "At 300 K its phonons are strongly damped. Heat then also shifts their frequencies, which is left out, and can change the value by a third or more. The widths and the four-phonon share may be too high, and the conductivity too low, since the crystal has stiff bonds, with phonons up to 3683 cm⁻¹, and where such bonds swing, as in a molecular ion, this method can overstate four-phonon scattering. Hydrogen's zero-point motion is large, and its effect on the force constants is left out. In our test, r²SCAN gave LiH 1.5 times its measured conductivity, and NaH 3 times a pressed pellet's.", "A separate calculation of its harmonic spectrum, by frozen waves, found no imaginary mode at its own wavevectors.", "The remaining notes are on the crystal's structure and ground state.", "The crystal lies 8 meV per atom above another structure of this formula, a measured one (COD 7021321) in space group P2_12_12_1.", "Without a U, the gap in r²SCAN of a compound with moments on an open d shell can be several times too narrow."]}, "run_times": {"this_property": ["Drawing of randomly displaced supercells: 5 s on 4 vCPUs (Intel Xeon).", "r²SCAN single point, 74 runs (spin-polarised): from 26 s (108 atoms, 2×2×2 k-mesh) to 2.9 min (180 atoms, 9 k-points) on 16 vCPUs, summing to 82 min.", "PBEsol+U single point, 2 runs (36 atoms, 30 k-points, spin-polarised): 30 to 52 s each on 4 vCPUs (Intel Xeon).", "PBEsol+U single point (36 atoms, 108 k-points, spin-polarised): 20 s on 16 vCPUs (Intel Xeon).", "PBEsol+U search for the lowest filling of the orbitals (36 atoms, 9 k-points, spin-polarised, light settings): 4.2 min on 4 vCPUs (Intel Xeon).", "PBEsol+U relaxation (36 atoms, 30 k-points, spin-polarised, 7 steps): 25 s on 16 vCPUs (Intel Xeon).", "PBEsol+U single point with band energies, 2 runs (36 atoms, 108 k-points, spin-polarised): 30 s (bands at 64 k-points) and 46 s (bands at 27 k-points) on 16 vCPUs (Intel Xeon).", "PBEsol+U DFPT permittivity and Born charges with their ground state (36 atoms, 48 k-points, further k-points of its own for the field's response, spin-polarised): 3.2 min on 16 vCPUs (Intel Xeon).", "phono3py and FourPhonon, phonon Boltzmann transport with three-phonon scattering and randomly sampled four-phonon processes, after a fit of force constants to given forces (36 atoms, 126 three-phonon q-points): 9.2 min on 16 vCPUs (Intel Xeon).", "Together these used 26 vCPU-hours."]}}